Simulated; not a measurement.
{"formula": "SrCaTi2N4", "space_group": "P4mm", "property": "lattice thermal conductivity", "of": {"temperature_K": 600}, "method": {"name": "the phonons' Boltzmann equation with three-phonon, four-phonon and isotope scattering, and wave-like tunnelling between branches, on forces from r²SCAN", "program": "The DFT code, phono3py 4.13 and FourPhonon 1.3, with our own scripts for the force constants", "known_error": "In our tests near 300 K, some in PBEsol, crystals that were too anharmonic for this method or had imaginary modes came out at 0.3 to 4 times the measured value."}, "notes": ["Sr and Ca are ordered here on sites with like surroundings, over which a real sample may mix them at random. The conductivity is the ordered model's. Scattering by disorder is left out, so the disordered alloy's may be several times lower, above all where it mixes unlike masses.", "An element's sites are numbered in the order in which the structure lists them.", "Wavevectors q are in the reciprocal axes of the conventional cell.", "The remaining notes are on the crystal's structure and ground state.", "The gap in r²SCAN is typically 20 to 30% too narrow, by our tests."], "caution": "Some of these results are doubtful; see the notes after them.", "values": {"conductivity_W_per_m_K": null}, "structure": {"cell": {"a": 3.834, "c": 7.605}, "sites": [["Sr", "1a", 0, 0, 0], ["Ca", "1b", 0.5, 0.5, 0.3117], ["Ti", "1a", 0, 0, 0.5708], ["Ti", "1b", 0.5, 0.5, 0.7496], ["N", "1a", 0, 0, 0.3311], ["N", "1b", 0.5, 0.5, 0.9914], ["N", "2c", 0.5, 0, 0.6618]], "relaxed_in": "r²SCAN", "starting_structure": "a calculated one from the Open Quantum Materials Database"}, "ground_state": {"method": "r²SCAN", "program": "dft", "energy_above_hull_meV_per_atom": 10, "magnetic_order": "none"}, "notes_on_the_results": {"notes": ["The conductivity isn't settled, since at 600 K the calculated widths of its phonons are on average 8.2% of their frequencies, and we trust this perturbation theory only up to 8%. Without four-phonon scattering, whose calculated rates are unsure once they are so high, the mean width would be 4.4%. The fitted force constants give no imaginary phonon.", "The solution itself came to 2.69 W/(m K), as a mean over directions. That and the figures below may be far off, and count as no values. In our tests, crystals that were too anharmonic mostly came out at 0.4 to 0.9 times their measured conductivities, but CuI at 4 times. The force constants were fitted to the forces in 140 randomly displaced supercells, with Born charges found by perturbation theory with r²SCAN.", "By direction, the solution came to 3.06 W/(m K) in the plane of a and b, and 1.95 along c.", "The heat capacity is 2.74 MJ/(m³ K). In displacements as large as classical thermal motion's, the cubic forces are 19% of the harmonic ones. The strongest bonds set that figure, which says little of a loosely held atom. Over all the modes, most of which carry little heat, the phonons' widths are on average 8.2% of their frequencies, and would be 4.4% without four-phonon scattering. Four-phonon collisions make 26% of the scattering of those that carry the heat.", "Half of the heat is carried by phonons below 225 cm⁻¹, and nine tenths below 597, in a spectrum that reaches 870. Half is carried by free paths of over 1.8 nm, in modes that hold 5.9% of the heat capacity. Half is carried by phonons that are faster than 3.4 km/s, and half by those that live longer than 0.55 ps. These medians follow whichever modes still carry the heat, so more scattering can raise them.", "By frequency, in steps of 100 cm⁻¹ from zero, the shares of the heat are 36, 12, 5, 12, 13, 12 and 6%, with 3% above 700. By branch, counted from the lowest at each wavevector, the first 6 carry 18, 11, 10, 1, 1 and 1%, and the other 18 together 57%.", "These are the 8 modes with the largest shares of the heat on this mesh of 1,183 wavevectors, each with its number of equivalent wavevectors, its frequency, speed and lifetime, and their joint share: branch 1 at q = (1/13, 0, 0), ×4, 25 cm⁻¹, 3.8 km/s, 14 ps, 2.2%; branch 3 at q = (1/13, 0, 0), ×4, 43 cm⁻¹, 6.2 km/s, 4.6 ps, 2.0%; branch 3 at q = (0, 0, 1/7), ×2, 45 cm⁻¹, 7.1 km/s, 7.0 ps, 1.8%; branch 3 at q = (1/13, 0, 1/7), ×8, 60 cm⁻¹, 6.2 km/s, 2.4 ps, 1.7%; branch 1 at q = (2/13, 1/13, 0), ×8, 41 cm⁻¹, 6.4 km/s, 2.8 ps, 1.7%; branch 1 at q = (2/13, 1/13, 1/7), ×16, 45 cm⁻¹, 4.7 km/s, 2.5 ps, 1.6%; branch 2 at q = (1/13, 0, 0), ×4, 36 cm⁻¹, 5.0 km/s, 4.7 ps, 1.4%; branch 3 at q = (1/13, 1/13, 0), ×4, 76 cm⁻¹, 7.0 km/s, 2.7 ps, 1.2%. The modes nearest Γ also stand for the longer waves that the mesh misses, so their shares, and those of the lowest frequencies, depend on the mesh. The four-phonon rates are sampled at random, so the lifetime and share of a mode that is scattered mostly that way can be far off.", "It would be 37% higher without four-phonon scattering, the same with one isotope of each element, and 1% lower by relaxation times, which treat every collision as resisting the flow. Tunnelling between modes gives 21% of it, or 0.58 W/(m K), which is left out of the shares of the heat above. Our own correction for the longest sound waves, which phono3py's mesh samples poorly, gives 5% of the conductivity. In grains of 100 nm, whose walls scatter every phonon, it is 2.55 W/(m K), or 95% as much. That includes 0.58 W/(m K) of tunnelling, which was calculated again with the walls' scattering added to the modes' widths. Of the heat in those grains, tunnelling aside, half is carried below 289 cm⁻¹ and nine tenths below 597, and the lowest three branches carry 36%. With tunnelling, the conductivity within such a grain is 2.91 W/(m K) along a, 2.91 along b and 1.84 along c. Tunnelling isn't calculated again for the mean values without four-phonon scattering and with one isotope of each element, but is held at 0.58 W/(m K).", "By the fitted force constants, the lowest optical mode at Γ is 113 cm⁻¹, moving the atoms mostly perpendicular to c, with 59% of its kinetic energy on Ca, 21% on N (14% on N1) and 16% on Ti; and the lowest mode of the waves that double the cell, at Z, is 60 cm⁻¹, moving the atoms mostly perpendicular to c, with 48% of its kinetic energy on Sr, 22% on Ti (15% on Ti2), 17% on Ca and 14% on N. A mode can be low because its atoms are heavy, so these shares needn't show which atom is held most loosely.", "At 600 K its phonons are strongly damped. Heat then also shifts their frequencies, which is left out, and can change the value by a third or more.", "A separate calculation of its harmonic spectrum, by frozen waves, found no imaginary mode at its own wavevectors."]}, "run_times": {"this_property": ["Drawing of randomly displaced supercells: 1 s on 4 vCPUs (AMD EPYC).", "r²SCAN single point, 126 runs: from 6 s (24 atoms, 12 k-points) to 30 s (40 atoms, 12 k-points) on 4 vCPUs (AMD EPYC), summing to 37 min.", "r²SCAN single point, 18 runs: from 8 s (24 atoms, 45 k-points) to 18 s (40 atoms, 3×3×3 k-mesh) on 16 vCPUs (AMD EPYC), summing to 3.8 min.", "r²SCAN DFPT permittivity and Born charges with their ground state (8 atoms, 192 k-points, further k-points of its own for the field's response): 19 s on 16 vCPUs (AMD EPYC).", "phono3py and FourPhonon, phonon Boltzmann transport with three-phonon scattering and randomly sampled four-phonon processes, after a fit of force constants to given forces (8 atoms, 1,183 three-phonon q-points): 2.5 min on 16 vCPUs (AMD EPYC).", "Together these used 4.2 vCPU-hours."]}}